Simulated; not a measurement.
{"formula": "Ge8Se7S", "space_group": "P-1", "property": "electric field gradients and quadrupole couplings", "method": {"name": "r²SCAN+rVV10", "program": "dft", "known_error": "In our tests on 74 crystals, 83 quadrupole couplings of various elements lay typically 10% from the measured ones, and within 25% four times in five, though small ones can be far off."}, "notes": ["The gradients are for atoms at rest. Vzz is the tensor's principal value of largest size. A coupling is the size of eQVzz/h, for the isotope's tabulated quadrupole moment Q (Stone, IAEA, INDC(NDS)-0833, 2021). A site's number counts its element's sites in the structure's order."], "caution": "The crystal's structure or ground state is in some doubt; see the notes after the results.", "values": {"sites": {"Ge1": {"Vzz_1e21_V_per_m2": -7.97, "asymmetry": 0.22, "isotope": "73Ge", "quadrupole_coupling_size_MHz": 37.8, "highest_NQR_line_MHz": 6.27}, "Ge2": {"Vzz_1e21_V_per_m2": -7.65, "asymmetry": 0.25, "isotope": "73Ge", "quadrupole_coupling_size_MHz": 36.3, "highest_NQR_line_MHz": 6.01}, "Ge3": {"Vzz_1e21_V_per_m2": -7.87, "asymmetry": 0.23, "isotope": "73Ge", "quadrupole_coupling_size_MHz": 37.3, "highest_NQR_line_MHz": 6.19}, "Ge4": {"Vzz_1e21_V_per_m2": -7.6, "asymmetry": 0.26, "isotope": "73Ge", "quadrupole_coupling_size_MHz": 36.0, "highest_NQR_line_MHz": 5.97}, "Ge5": {"Vzz_1e21_V_per_m2": -7.89, "asymmetry": 0.28, "isotope": "73Ge", "quadrupole_coupling_size_MHz": 37.4, "highest_NQR_line_MHz": 6.19}, "Ge6": {"Vzz_1e21_V_per_m2": -7.82, "asymmetry": 0.22, "isotope": "73Ge", "quadrupole_coupling_size_MHz": 37.1, "highest_NQR_line_MHz": 6.15}, "Ge7": {"Vzz_1e21_V_per_m2": -7.81, "asymmetry": 0.21, "isotope": "73Ge", "quadrupole_coupling_size_MHz": 37.0, "highest_NQR_line_MHz": 6.15}, "Ge8": {"Vzz_1e21_V_per_m2": -7.73, "asymmetry": 0.23, "isotope": "73Ge", "quadrupole_coupling_size_MHz": 36.6, "highest_NQR_line_MHz": 6.08}, "Se1": {"Vzz_1e21_V_per_m2": -11.4, "asymmetry": 0.04}, "Se2": {"Vzz_1e21_V_per_m2": -11.7, "asymmetry": 0.16}, "Se3": {"Vzz_1e21_V_per_m2": -11.7, "asymmetry": 0.14}, "Se4": {"Vzz_1e21_V_per_m2": -11.5, "asymmetry": 0.12}, "Se5": {"Vzz_1e21_V_per_m2": -11.6, "asymmetry": 0.16}, "Se6": {"Vzz_1e21_V_per_m2": -11.8, "asymmetry": 0.14}, "Se7": {"Vzz_1e21_V_per_m2": -11.5, "asymmetry": 0.04}, "S": {"Vzz_1e21_V_per_m2": -6.7, "asymmetry": 0.03, "Vzz_axis": "at 57° to its shortest bond (to Ge)", "isotope": "33S", "quadrupole_coupling_size_MHz": 11.2, "highest_NQR_line_MHz": 5.62}}}, "structure": {"cell": {"a": 8.805, "b": 8.805, "c": 11.539, "alpha": 73.81, "beta": 73.65, "gamma": 62.17}, "sites": [["Ge", "2i", 0.088, 0.2162, 0.1227], ["Ge", "2i", 0.0898, 0.4721, 0.6256], ["Ge", "2i", 0.1533, 0.0244, 0.8768], ["Ge", "2i", 0.1587, 0.7781, 0.3762], ["Ge", "2i", 0.3332, 0.7267, 0.6297], ["Ge", "2i", 0.3495, 0.4641, 0.1214], ["Ge", "2i", 0.4004, 0.2845, 0.8785], ["Ge", "2i", 0.409, 0.0274, 0.3754], ["Se", "2i", 0.0305, 0.5211, 0.1459], ["Se", "2i", 0.1023, 0.0964, 0.3512], ["Se", "2i", 0.1471, 0.1537, 0.6481], ["Se", "2i", 0.2808, 0.7701, 0.1469], ["Se", "2i", 0.358, 0.3437, 0.3496], ["Se", "2i", 0.3936, 0.4076, 0.6505], ["Se", "2i", 0.4698, 0.9778, 0.8529], ["S", "2i", 0.2156, 0.7361, 0.8467]], "relaxed_in": "r²SCAN+rVV10", "starting_structure": "an ordered model of a disordered alloy, made by putting other elements into a structure from the Materials Project or the Crystallography Open Database and relaxing it with the learned potential PET-OMat"}, "ground_state": {"method": "r²SCAN+rVV10", "program": "dft", "energy_above_hull_meV_per_atom": 30, "magnetic_order": "none"}, "notes_on_the_results": {"notes": ["By Löwdin's projections, S's p orbital along the axis of Vzz holds 1.63 electrons, and the two across it 1.41 each on average. These counts move charge from anions to cations, so they compare only between sites with like neighbours, and to about 0.03 electron. In our tests such counts followed large changes of a gradient, but not always those of about 10%.", "The remaining notes are on the crystal's structure and ground state.", "At its size, the gap in r²SCAN+rVV10 is typically 20 to 40% too narrow, by our tests, and can be under half the real one."]}, "run_times": {"this_property": ["r²SCAN+rVV10 single point with electric field gradients (32 atoms, 60 k-points): 34 s on 16 vCPUs (AMD EPYC).", "r²SCAN+rVV10 single point (32 atoms, 60 k-points): 64 s on 16 vCPUs (AMD EPYC).", "Together these used 26 vCPU-minutes."]}}